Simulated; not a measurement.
{"material": "amorphous In₄₆Ga₃₇Sn₁₇ oxide", "nominal_atomic_percent": {"Ga": 14.31, "In": 17.79, "O": 61.32, "Sn": 6.58}, "how_its_cells_were_made": "The learned potential PET-MAD-S 1.6 cooled 6 melts of about 100 atoms (starting temperature 3100 to 3400 K) at 68 to 75 K/ps, with its pressure corrected to DFT's, to 45% of their starting temperature, and then to 300 K in a few ps. VASP, in r²SCAN+rVV10 without spin, then relaxed each glass's atoms and volume at 0 K. Springs kept the hot anions from pairing. So fast a quench leaves more disorder than a real glass has, and the composition may really crystallise or unmix.", "cell": "Number 3 of 6. One cell's values scatter about the glass's.", "atoms_in_the_cell": {"Ga": 15, "In": 17, "O": 62, "Sn": 7}, "structure": {"method": "A learned potential's quench, last relaxed in r²SCAN+rVV10 by our DFT code.", "cubic_cell_side_angstrom": 10.851, "positions_angstrom": {"Ga": [[3.78, 9.62, 2.84], [6.61, 8.63, 5.4], [9.96, 9.22, 1.75], [7.43, 8.59, 8.22], [9.51, 7.6, 4.46], [1.49, 6.47, 6.04], [7.85, 6.19, 0.91], [4.56, 3.46, 2.6], [7.8, 5.76, 6.59], [4.23, 3.04, 10.21], [1.96, 3.97, 4.57], [6.76, 8.6, 2.03], [10.29, 9.49, 8.84], [1.01, 8.97, 3.96], [3.58, 1.01, 5.27]], "In": [[0.9, 0.64, 6.31], [1.56, 0.04, 0.55], [4.6, 7.01, 6.77], [10.58, 3.86, 7.15], [4.76, 8.92, 10.8], [10.41, 2.07, 9.59], [9.98, 0.64, 3.57], [7.72, 10.75, 10.77], [6.36, 0.52, 3.28], [5.03, 0.18, 7.95], [5.78, 5.92, 9.56], [7.44, 3.26, 9.03], [3.62, 6.63, 3.08], [9.66, 4.51, 3.58], [2.94, 3.14, 7.54], [6.49, 5.59, 3.63], [2.27, 9.38, 8.16]], "O": [[6.8, 9.43, 3.79], [0.22, 4.23, 5.12], [0.94, 2.16, 7.84], [8.3, 2.09, 10.67], [8.16, 0.65, 2.23], [3.83, 9.99, 9.27], [4.96, 5.24, 2.23], [2.94, 10.82, 6.66], [4.02, 7.14, 9.75], [6.04, 10.23, 1.19], [4.14, 5.19, 7.89], [1.12, 2.03, 0.13], [2.56, 7.45, 7.32], [3.91, 1.91, 8.86], [6.65, 6.91, 7.77], [9.58, 6.69, 0.44], [9.01, 2.56, 7.74], [7.96, 4.6, 1.98], [9.59, 2.6, 3.02], [0.13, 4.43, 1.54], [4.82, 8.19, 2.18], [9.83, 0.97, 5.66], [3.24, 10.04, 1.17], [4.8, 1.88, 6.37], [8.03, 7.3, 5.47], [0.38, 7.71, 5.29], [10.64, 0.06, 1.59], [4.29, 0.3, 3.77], [2.35, 5.86, 1.53], [2.7, 4.22, 10.02], [2.36, 2.45, 5.57], [7.59, 7.05, 2.62], [6.14, 2.42, 2.41], [1.14, 10.81, 4.26], [2.78, 8.46, 3.89], [6.77, 1.34, 8.15], [9.5, 5.7, 7.31], [2.6, 3.41, 3.0], [10.46, 4.15, 9.34], [3.74, 2.67, 1.05], [5.79, 3.9, 10.16], [9.14, 8.04, 8.85], [5.3, 9.07, 6.67], [9.81, 9.25, 3.68], [8.4, 9.05, 0.93], [2.65, 5.69, 4.82], [9.29, 0.18, 9.08], [6.47, 7.24, 0.19], [5.12, 3.92, 4.44], [0.4, 9.7, 7.29], [7.92, 5.28, 9.84], [6.74, 4.28, 7.24], [7.25, 1.4, 5.2], [7.89, 9.66, 6.74], [6.51, 9.66, 9.37], [5.41, 6.99, 4.86], [0.95, 9.63, 9.89], [10.2, 6.42, 3.22], [0.85, 6.65, 9.87], [0.74, 8.36, 1.97], [1.54, 5.05, 7.34], [7.87, 4.6, 4.95]], "Sn": [[8.04, 2.62, 1.74], [9.76, 6.06, 9.34], [8.31, 0.76, 6.95], [6.32, 3.07, 5.72], [1.91, 3.7, 1.06], [0.46, 6.44, 1.4], [2.53, 5.98, 9.01]]}}, "density": {"method": "The volume that VASP's r²SCAN+rVV10 gave after the learned potential's quench.", "known_error": "It was 4% from the measured density (root mean square) in 45 oxide glasses and dense films.", "g_per_cm3": 6.27}, "thermal_conductivity": {"method": "Calculated by the harmonic theory of Allen and Feldman, in r²SCAN+rVV10 without spin, by our plane-wave PAW DFT code. That relaxed the cell's atoms again at its volume, to 0.003 eV/Å, and found its force constants by perturbation theory, at 500 eV and Γ. They were interpolated to 4×4×4 wavevectors, with the long-ranged forces of the Born charges. A mode's diffusivity sums its couplings to the others by the heat flux, and we gave that sum's delta function a Gaussian's standard deviation of 1 meV, which is four spacings of the lower half of the modes. The modes have Bose–Einstein statistics, and the structure is frozen at every temperature. Anharmonicity, the long free paths of sound waves, any electrons' heat and a film's interfaces are left out.", "known_error": "It usually reads low, and it failed its check on films. For about 55 bulk oxide glasses at room temperature, it gave a median 0.8 of the measured value, and 0.65 to 1.1 for eight in ten. About a quarter of those were measured as diffusivities, which we multiplied by our own heat capacities. For 19 oxide and nitride films the median was 0.8 too, but that range was 0.5 to 1.6, and it predicted the changes between one laboratory's films no better than assuming none. In–Zn and In–Ga–Zn oxides read 0.45 to 0.75, and no oxide of Hf or Zr could be checked. Other temperatures are nearly unchecked, and the cold values can be much lower still, as Si₃N₄'s was at 100 K.", "at_300_k_w_per_m_k": 0.788, "along_x_y_and_z_at_300_k_w_per_m_k": [0.801, 0.847, 0.716], "by_temperature_w_per_m_k": {"100 K": 0.443, "150 K": 0.582, "200 K": 0.677, "250 K": 0.743, "300 K": 0.788, "400 K": 0.843, "500 K": 0.874, "600 K": 0.892}}, "dielectric_response": {"method": "Perturbation theory in r²SCAN+rVV10 by our DFT code, on a shifted 2×2×2 mesh, with the ions' part from the harmonic modes at Γ. One soft mode can dominate that part in a cell.", "known_error": "These weren't themselves checked against measurements. In 356 oxide cells both constants were a median 2% above those of a method in VASP, whose static constant erred by about 25% against measured oxides. That one was 1.6 to 1.8 times too high for five of nine films with much La or Zr, and only 0.4 to 0.6 of the four highest measured constants, those of Nb₂O₅, SrTa₂O₆, LaLuO₃ and a bismuth borate.", "electronic_dielectric_constant": 4.15, "static_dielectric_constant": 16.1, "mean_born_charges_e": {"Ga": 2.97, "In": 3.31, "O": -2.07, "Sn": 3.93}}, "run_times": ["r²SCAN+rVV10 relaxation, perturbation theory with a field and Allen–Feldman sums in our DFT code (101 atoms): 623 s on 16 vCPUs (AMD EPYC)."]}